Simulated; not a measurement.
{"formula": "MgZr5", "space_group": "P-62m", "property": "relaxed structure and formation energy", "method": {"name": "r²SCAN", "program": "dft", "known_error": "On alloys and other crystals with few anions or none in our tests, it missed measured formation enthalpies by 0.05 eV per atom and volumes by 1.5% on average. Its competing phases and elements may have used any of our builds. Put on one zero, their energies agreed within 0.13 meV per atom in nine of ten, but about one magnetic run in fifty ended in another state."}, "notes": ["A learned potential took the relaxation's first steps, and DFT finished it. No distortion of lower symmetry was looked for, except any that an order of spins or orbitals brings, so the crystal may be unstable against one.", "The hull is built from a list of measured and predicted phases of these elements, in the same method. Most of those were relaxed by a learned potential and then loosely by DFT, which in a few left the potential's cell as it was.", "In our tests the cohesive energies of 22 transition metals missed by 0.4 eV per atom on average, and a compound carries its elements' errors in proportion.", "The states at the Fermi level are averaged over about 0.1 eV.", "A label such as Zr1 counts that element's sites, in the structure's order.", "The formation energy is relative to hcp Mg and ω-Zr (lower in r²SCAN than its usual form)."], "values": {"formation_energy_eV_per_atom": 0.054, "energy_above_hull_meV_per_atom": 62, "cohesive_energy_eV_per_atom": 4.97, "band_gap_eV": 0.0, "states_at_fermi_level_per_eV_per_atom": 0.79, "unenhanced_sommerfeld_coefficient_mJ_per_K2_per_mol_of_atoms": 1.87, "density_g_per_cm3": 5.76, "volume_Å3_per_atom": 23.09, "magnetic_order": "none", "dimensions_of_bonding": 3, "is_polar": false, "nearest_neighbours_Å": {"Zr–Zr": 3.14, "Mg–Zr": 3.16}, "neighbours": {"Mg": "12 Zr (6 at 3.16 and 6 at 3.21 Å) [anticuboctahedron]", "Zr1": "9 Zr (6 at 3.20 and 3 at 3.21 Å) and 3 Mg at 3.21 Å [anticuboctahedron]", "Zr2": "10 Zr (2 at 3.14, 4 at 3.20 and 4 at 3.25 Å) and 2 Mg at 3.16 Å [anticuboctahedron]"}, "lowest_mixture_of_other_formulas": [{"formula": "Zr", "share_of_atoms": 0.667}, {"formula": "MgZr", "space_group": "P4/nmm", "share_of_atoms": 0.333, "formation_energy_eV_per_atom": -0.023, "structure_is_from": "OQMD"}], "energy_above_that_mixture_meV_per_atom": 62}, "structure": {"cell": {"a": 5.558, "c": 5.179}, "sites": [["Mg", "1a", 0, 0, 0], ["Zr", "2c", "1/3", "2/3", 0], ["Zr", "3g", 0.3258, 0, 0.5]], "relaxed_in": "r²SCAN", "before_relaxation": {"source": "a calculated one from the Open Quantum Materials Database", "space_group": "P-62m", "cell": {"a": 5.529, "c": 5.191}, "sites": [["Mg", "1a", 0, 0, 0], ["Zr", "2c", "1/3", "2/3", 0], ["Zr", "3g", 0.3284, 0, 0.5]]}}, "notes_on_the_results": {"notes": ["Another structure of this formula, one from Alexandria in space group P4/mmm, lies 11 meV per atom below the crystal. That structure has a formation energy of 0.043 eV per atom and 23.1 Å³ per atom, and is listed with 6 atoms in its primitive cell. On its own mesh of k-points, that structure's gap is zero in r²SCAN.", "No lower state came from starting with parallel or opposed spins."]}, "run_times": {"relaxation_and_ground_state": ["The learned potential PET-MAD, first guess at the structure, which DFT may not use (6 atoms): 8 s on 4 vCPUs (AMD EPYC).", "r²SCAN single point, 12 runs: from 5 s (6 atoms, 336 k-points, light settings) to 44 s (12 atoms, 196 k-points, spin-polarised, light settings) on 4 vCPUs (Intel Xeon), summing to 3.9 min.", "r²SCAN single point, 2 runs (12 atoms, spin-polarised, light settings): 17 s (168 k-points) and 32 s (192 k-points) on 16 vCPUs (Intel Xeon).", "r²SCAN relaxation (6 atoms, 392 k-points, 6 steps): 18 s on 4 vCPUs (Intel Xeon).", "r²SCAN single point with band energies (6 atoms, 392 k-points, bands at 147 k-points): 19 s on 4 vCPUs (Intel Xeon).", "Together these used 32 vCPU-minutes."]}}